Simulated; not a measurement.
{"formula": "Mg2CdS3", "space_group": "Fdd2", "property": "piezoelectric response", "method": {"name": "r²SCAN, from the Berry phases and stresses of strained cells, the Born charges and the vibrations at Γ, at 0 K", "program": "dft", "known_error": "In our tests of r²SCAN on three crystals like wurtzite, d₃₃ was 2 to 20% from the measured one, and a soft crystal's coefficients, or those whose electrons' and atoms' parts largely cancel, can be much further off."}, "notes": ["The coefficients are the independent ones of one domain, in Voigt's notation, with x along a and y in the plane of a and b. e is for a held strain, and d for a free crystal. Both change sign in the inverted crystal.", "The remaining notes are on the crystal's structure and ground state.", "The gap in r²SCAN is typically 20 to 30% too narrow, by our tests."], "values": {"largest_longitudinal_e_C_per_m2": 0.35, "largest_longitudinal_d_pC_per_N": 5.9, "largest_shear_d_pC_per_N": 10.4, "size_of_hydrostatic_d_pC_per_N": 0.0, "largest_longitudinal_g_mV_m_per_N": 90.3, "largest_thickness_coupling_k2_percent": 1.9, "largest_shear_thickness_coupling_k2_percent": 4.8, "largest_clamped_film_e31f_C_per_m2": 0.32, "largest_harvesting_figure_GPa": 1.6, "e_C_per_m2": {"e15": 0.3, "e24": -0.3, "e31": 0.3, "e32": -0.3, "e33": 0.0}, "d_pC_per_N": {"d15": 10.2, "d24": -10.4, "d31": 5.0, "d32": -5.0, "d33": 0.0}, "elastic_constants_GPa": {"C11": 93.0, "C12": 33.9, "C13": 52.8, "C22": 93.1, "C23": 52.7, "C33": 74.4, "C44": 29.4, "C55": 29.5, "C66": 10.7}}, "structure": {"cell": {"a": 8.102, "b": 24.308, "c": 11.464}, "sites": [["Mg", "8a", 0, 0, 0], ["Mg", "8a", 0, 0, 0.4994], ["Mg", "16b", 0.0008, 0.166, 0.4989], ["Cd", "16b", 0.0007, 0.3319, 0.4992], ["S", "16b", 0.0003, 0.2464, 0.3703], ["S", "16b", 0.0077, 0.0814, 0.8751], ["S", "16b", 0.0073, 0.4171, 0.8775]], "relaxed_in": "r²SCAN", "starting_structure": "a calculated one from the Alexandria database"}, "ground_state": {"method": "r²SCAN", "program": "dft", "energy_above_hull_meV_per_atom": 21, "magnetic_order": "none"}, "notes_on_the_results": {"notes": ["The longitudinal e is largest in size along (x, y, z) = (0.00, 0.82, 0.58), at −0.35 C/m². Of that, +0.55 comes from the electrons with the atoms held, and −0.90 from the atoms' shifts.", "A plate's most nearly longitudinal thickness vibration has a coupling k² of up to 1.9%, with the plate's normal along (x, y, z) = (0.00, 0.82, 0.58). Along it, the static permittivity with the cell held is 7.1, and the stiffness against stretching is 99 GPa. A shear thickness vibration's k² is up to 4.8%, with the normal along b. Its motion is along (x, y, z) = (0.00, 0.00, 1.00), with an e of 0.30 C/m² in size and a stiffness at zero field of 29.4 GPa. The static permittivity along that normal is 7.0.", "In a film that its substrate holds in the plane, the transverse coefficient e₃₁,f, which is the charge on its faces for a stretch in the plane, is up to 0.32 C/m² in size, with the film's normal along (x, y, z) = (0.00, 0.81, 0.58). With that normal, e₃₁,f is +0.32 C/m² for a stretch along (x, y, z) = (0.00, −0.58, 0.81), against +0.31 for one across that. Of the +0.32, −0.50 comes from the electrons with the atoms held, and +0.82 from the atoms' shifts. The harvesting figure e₃₁,f²/ε is up to 1.6 GPa, with the normal along (x, y, z) = (0.00, 0.81, 0.58), where the film's relative permittivity is 7.2.", "In size, the largest longitudinal d is 5.9 pC/N, along (x, y, z) = (0.00, 0.82, 0.58). The largest voltage coefficient g of a plate with electrodes on its faces, which is d over the free crystal's permittivity, both along its normal, is 90.3 mV m/N, along (x, y, z) = (0.00, 0.82, 0.58). The largest shear coefficient of any cut is 10.4 pC/N in size, with the field along b, and the shear in a plane that contains the field. The hydrostatic coefficient, which is the polarisation that an equal pressure on all sides gives, is 0.0 pC/N in size. For a field along the polar axis, in whichever sense gives the larger result, the least of the three principal strain coefficients is −5.0 pC/N."]}, "run_times": {"this_property": ["r²SCAN DFPT Γ-point phonons, permittivity and Born charges with their ground state (24 atoms, 25 k-points, further k-points of its own for the field's response): 98 s on 16 vCPUs (AMD EPYC).", "r²SCAN single point with Berry-phase polarisation, 7 runs (24 atoms, 4×4×4 k-mesh): 1.7 to 5.3 min each on 4 vCPUs, summing to 19 min.", "Together these used 1.7 vCPU-hours."]}}